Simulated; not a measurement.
{"formula": "CsLiUTe3", "space_group": "Cmcm", "property": "band gap", "method": {"name": "HSE06, without phonons or spin–orbit coupling", "program": "dft", "known_error": "We have no test on such magnets, and in our tests on four magnetic dioxides of actinides HSE06 missed the measured gap by 0.3 eV on average."}, "notes": ["Spin–orbit coupling, which is left out, splits the 5f bands of uranium, and may change this gap markedly.", "HSE06 with spin–orbit coupling isn't set up here for magnets.", "The remaining notes are on the crystal's structure and ground state.", "A partly filled 5f shell has several states in r²SCAN, and a calculation can end in one that is up to 0.1 eV per atom above the lowest, with another gap and another ranking of the magnetic orders.", "The ground state's moments on uranium are the spins alone, without the orbital moments that spin–orbit coupling brings. The real moments on uranium, and their order, may be quite different, or they may vanish.", "r²SCAN+rVV10 can choose the wrong magnetic order, or give one to a crystal that really has none."], "caution": "The crystal's structure or ground state is in some doubt; see the notes after the results.", "values": {"band_gap_eV": 1.51, "gap_type": null, "least_direct_gap_eV": null, "band_gap_with_spin_orbit_eV": null}, "structure": {"cell": {"a": 4.556, "b": 16.108, "c": 11.783}, "sites": [["Cs", "4c", 0, 0.2571, 0.25], ["Li", "4c", 0, 0.5404, 0.25], ["U", "4a", 0, 0, 0], ["Te", "4c", 0, 0.9463, 0.25], ["Te", "8f", 0, 0.3757, 0.5465]], "relaxed_in": "r²SCAN+rVV10", "starting_structure": "a guess, made by putting other elements into another crystal's structure, and relaxing or resizing it with learned potentials"}, "ground_state": {"method": "r²SCAN+rVV10", "program": "dft", "energy_above_hull_meV_per_atom": 0, "band_gap_eV": 0.3, "band_gap_with_spin_orbit_eV": 0.0, "magnetic_order": "ferromagnetic", "kind_of_order_is_decided_in_this_method": false}, "notes_on_the_results": {"notes": ["Whether the gap is direct is left open, since the calculated cell, of 24 atoms, is nearly 2 copies of a smaller one, whose bands it folds together.", "The remaining notes are on the crystal's structure and ground state.", "The magnetic order is undecided, since an order that lay near or below parallel spins in rougher runs has no final run on this structure.", "The gap depends on the magnetic order: on the k-points of the final runs in r²SCAN+rVV10, an order with opposed spins at +6.0 meV per U has a gap about 0.4 eV wider than the given order's. Relaxing the crystal in its magnetic order failed or led to another order, so its structure is not its own minimum.", "A distortion to a lower symmetry shifts atoms by up to 0.01 Å, which is averaged out in the structure that is given."]}, "run_times": {"this_property": ["HSE06 single point with band energies, 2 runs (24 atoms, 8 k-points, bands at 5 k-points, spin-polarised): 61 to 69 min each on 32 vCPUs (Intel Xeon).", "PBEsol+U single point, 2 runs (24 atoms, 4 k-points, spin-polarised): 65 s to 15 min each on 4 vCPUs (Intel Xeon).", "PBEsol+U search for the lowest filling of the orbitals (24 atoms, 4 k-points, spin-polarised, light settings): 18 min on 4 vCPUs (Intel Xeon).", "Together these used 72 vCPU-hours."]}}